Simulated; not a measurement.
{"formula": "CsSc(SeO3)2", "space_group": "Pnma", "property": "an insulator's optical gap, which is its quasiparticle gap less the exciton's binding", "method": {"name": "G₀W₀ with the Bethe–Salpeter equation, starting from the crystal as relaxed in r²SCAN", "program": "dft", "as_run": ["Optical gap by G₀W₀ and the Bethe–Salpeter equation, in the DFT code, from r²SCAN's states on its structure from r²SCAN. Spin–orbit coupling, phonons and the ions' screening are left out."], "by_quantity": ["optical gap: G₀W₀ and the Bethe–Salpeter equation, for the lowest exciton, which may be dark or indirect"], "in_general": "The lowest singlet exciton's binding energy is taken off G₀W₀'s gap from r²SCAN, which copper can make 1 eV too low. Spin–orbit coupling, phonons and the ions' screening are left out. The result missed 45 measured optical gaps above 3 eV by 0.4 eV on average, against HSE06's 0.8. It was 0.3 eV too high in d⁰ and f⁰ oxides under 5 eV, probably partly because our basis is incomplete, and averaged 0.3 too low above 5 eV. The DFT code calculates the quasiparticle levels and solves the equation. Our own scripts extrapolate both in k-points and basis, subtract the binding from the gap, and use the Wannier–Mott formula for an exciton that is too wide.", "caveats": ["No parameter was fitted to measurement, but r²SCAN is G₀W₀'s usual start here because it came nearest to measured gaps in tests, which may have included this crystal."]}, "notes": ["Optical gap by G₀W₀ and the Bethe–Salpeter equation, in the DFT code, from r²SCAN's states on its structure from r²SCAN. Spin–orbit coupling, phonons and the ions' screening are left out."], "caution": "Some of these results are doubtful; see the notes after them.", "structure": {"cell": {"a": 17.629, "b": 5.629, "c": 7.015}, "sites": [["Cs", "4c", 0.1064, 0.25, 0.1299], ["Sc", "4c", 0.3705, 0.25, 0.1465], ["Se", "4c", 0.0314, 0.25, 0.6091], ["Se", "4c", 0.2505, 0.25, 0.5844], ["O", "4c", 0.315, 0.25, 0.405], ["O", "4c", 0.4348, 0.25, 0.8848], ["O", "8d", 0.0524, 0.0139, 0.7518], ["O", "8d", 0.1953, 0.0164, 0.5209]], "relaxed_in": "r²SCAN", "starting_structure": "a measured one from the Crystallography Open Database"}, "values": {"optical_gap_by_G₀W₀_and_the_Bethe–Salpeter_equation_in_eV": 5.88, "energy_of_the_lowest_direct_exciton_by_G₀W₀_and_the_Bethe–Salpeter_equation_in_eV": 5.91, "excess_of_the_least_direct_gap_over_the_band_gap_by_G₀W₀_before_the_exciton_in_eV": 0.03, "binding_energy_of_the_exciton_that_the_optical_gap_counts_in_eV": 1.31, "band_gap_by_G₀W₀_before_the_exciton_in_eV": 7.19, "is_found_to_have_a_dark_or_weak_lowest_exciton_with_no_bright_line_within_0.4_eV_(counted_as_no_if_its_brightness_isn't_calculated)": false}, "notes_on_the_results": {"notes": ["Band gap by G₀W₀: 7.19 eV, indirect, from a point near k = (0, 0.25, 0.27) to the zone-boundary point k = (0, 0.5, 0.5). The least direct gap is 7.22 eV, at the zone-boundary point k = (0, 0.5, 0.5). Other k-points, in another valley or along a flat band, lie so near an edge in energy that whether the gap is direct is too close to tell. Taken at face value, the valence band is 0.01 eV lower at a point near k = (0.08, 0.46, 0.37) than at a point near k = (0, 0.25, 0.27), and the conduction band is 0.05 eV higher at Γ than at the zone-boundary point k = (0, 0.5, 0.5). Here k is in the reciprocal axes of the conventional cell.", "On r²SCAN's bands, all moved by one shift, the equation binds the lowest singlet exciton by 1.37 eV below the least direct gap, with an electronic permittivity of 2.94 in the random-phase approximation, after numerical corrections to the 1.21 and 1.21 eV that meshes of 12 and 40 k-points give. On G₀W₀'s own levels, by a run on a coarse mesh, that becomes 1.31 eV.", "Whether the lowest singlet is bright is not settled, since a finer mesh or more bands may change the order of the lowest levels.", "Optical gap: 5.88 eV, with a numerical error of about 0.12 eV. The binding energy is taken off the band gap, which lies a little under the least direct one."], "on_the_method": {"uncertainty_of_the_calculation": {"optical gap": "0.12 eV"}}}, "run_times": {"this_calculation": ["G₀W₀@r²SCAN quasiparticle energies with their ground state, 2 runs (40 atoms): 71 s (2 k-points, 1,877 bands, 105 eV screening cutoff) and 2.1 min (6 k-points, 1,757 bands, 100 eV screening cutoff) on 16 vCPUs.", "G₀W₀@r²SCAN quasiparticle energies with their ground state, 3 runs (40 atoms): from 75 s (12 k-points, 1,757 bands, 100 eV screening cutoff) to 3.4 min (2 k-points, 6,804 bands, 260 eV screening cutoff) on 60 vCPUs (AMD EPYC), summing to 6.9 min.", "G₀W₀@r²SCAN quasiparticle energies with their ground state (40 atoms, 2 k-points, 1,757 bands, 100 eV screening cutoff): 2.4 min on 4 vCPUs (Intel Xeon).", "r²SCAN single point with band energies, 4 runs (40 atoms): from 9 s (16 k-points, bands at 5 k-points) to 99 s (72 k-points, bands at 53 k-points) on 16 vCPUs, summing to 3.1 min.", "r²SCAN DFPT permittivity and Born charges with their ground state (40 atoms, 18 k-points): 6.2 min on 16 vCPUs (AMD EPYC).", "BSE@r²SCAN singlet and triplet excitons with their ground state and RPA screening, 3 runs (40 atoms, 47 valence and 12 conduction bands, 559 empty bands in the screening, 50 eV screening cutoff): from 2.6 min (12 k-points) to 59 min (40 k-points) on 16 vCPUs, summing to 69 min.", "BSE@r²SCAN singlet and triplet excitons with their ground state and RPA screening (40 atoms, 12 k-points, 80 valence and 47 conduction bands, 1,824 empty bands in the screening, 110 eV screening cutoff): 12 min on 32 vCPUs (AMD EPYC).", "BSE@G₀W₀@r²SCAN singlet exciton with its quasiparticle energies and ground state (40 atoms, 12 k-points, 47 valence and 12 conduction bands, 1,581 empty bands in the screening, 100 eV screening cutoff): 72 min on 16 vCPUs (Intel Xeon).", "Together these used 54 vCPU-hours."]}}